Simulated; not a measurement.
{"formula": "Zn2SnO4", "space_group": "Imma", "property": "vacancy", "of": {"defect": "Sn vacancy", "charge": 0}, "method": {"name": "r²SCAN supercell, relaxed in a fixed cell", "program": "dft", "known_error": "In 25 pure metals the vacancy's energy was 0.3 eV from the measured one on average and up to 1.1 eV off, and five vacancies other than O's in compounds with a gap were 0.2 to 1.1 eV too low; no alloy or metallic compound was checked, and of magnetic compounds only two oxides, whose O vacancies were 0.3 and 0.9 eV too high."}, "notes": ["Those differ slightly, which adds to the error of any difference between the runs, and can by itself fail a check.", "It is in a supercell of 84 atoms that repeats every 10.5 Å.", "In the compound the chemical potential of Sn is at most its element's, and wherever it is lower, the vacancy costs less by as much.", "Only the neutral defect was calculated, though in a crystal with a gap a charged one may cost less.", "The values leave out spin–orbit coupling.", "The remaining notes are on the crystal's structure and ground state.", "The gap of an oxide of Zn, Cd, In or tetravalent Sn in r²SCAN is often half the real one."], "caution": "Some of these results are doubtful; see the notes after them.", "structure": {"cell": {"a": 5.996, "b": 6.236, "c": 8.672}, "sites": [["Zn", "4c", 0.25, 0.25, 0.25], ["Zn", "4e", 0, 0.25, 0.641], ["Sn", "4a", 0, 0, 0], ["O", "8h", 0, 0.0168, 0.2348], ["O", "8i", 0.2332, 0.25, 0.0008]], "relaxed_in": "r²SCAN", "starting_structure": "a calculated one from the Materials Project"}, "values": {"formation_energy_with_its_atom_put_in_its_element_eV": 9.89, "the_same_with_no_atom_moved_eV": 11.45, "element_as": "grey Sn (space group Fd-3m)", "change_of_net_moment_muB": 2.0}, "ground_state": {"method": "r²SCAN", "program": "dft", "energy_above_hull_meV_per_atom": 19, "magnetic_order": "none"}, "notes_on_the_results": {"notes": ["Relaxing moves the nearest atoms: 6 O by between 0.21 Å inwards and 0.23 Å outwards. That counts only the distance from the site, and the whole move is up to 1.06 Å. The distances that shorten by 0.4 Å or more, to under 3.6 Å, are 1 O–O from 2.98 to 1.33 Å, 1 O–Sn from 3.81 to 2.97 Å, 1 O–Zn from 3.52 to 2.82 Å, 1 O–Zn from 3.42 to 2.94 Å, 1 O–Zn from 3.80 to 3.22 Å and 1 O–O from 3.33 to 2.83 Å.", "The crystal's gap in r²SCAN is 1.58 eV, and the vacancy leaves 1.0 empty states in it, about 0.3 eV above the valence band, and 1.0 empty states in it, about 0.6 eV above the valence band.", "Many real oxides, nitrides and halides trap a hole on one or two anions beside a cation's vacancy, and a functional without exact exchange tends to spread it. So such a vacancy's empty levels may lie much deeper in the gap, and nothing here shows that it is a shallow acceptor.", "A learned potential (PET-OMat) gave DFT its first guess. It also pushed the atoms around this vacancy to look for other minima, and the lowest that it reached in that way led DFT to the form that counts. Such a search can miss a still lower one. Six further starting structures for DFT had a new bond or two between the vacancy's anions. Those gave no clearly lower form. Also relaxed: the same site from its first guess, 0.12 eV higher (its largest move is O's 0.29 Å); the same site from a starting structure with bonded anions, 0.32 eV higher (its largest move is O's 2.24 Å and its shortest new contact is O–O at 1.34 Å); the same site from a starting structure with bonded anions, 0.77 eV higher (its largest move is O's 1.77 Å, its shortest new contact is O–O at 1.31 Å and its highest filled level lies about 0.3 eV above the valence band); the same site from a starting structure with bonded anions, 1.03 eV higher; the same site from a starting structure with bonded anions, 3.08 eV higher; the same site from a starting structure with bonded anions, 4.32 eV higher.", "The remaining notes are on the crystal's structure and ground state.", "Learned potentials relaxed some other structures of this formula and put them higher, and DFT didn't calculate them, so one may still be lower."]}, "run_times": {"this_property": ["The learned potential PET-OMat, relaxations of a supercell with a vacancy (83 atoms, 1 defect position): 70 s on 16 vCPUs (AMD EPYC).", "r²SCAN relaxation in a fixed cell, 14 runs (6 k-points): from 26 s (83 atoms, 6 steps) to 3.5 min (83 atoms, spin-polarised, 19 steps) on 16 vCPUs (AMD EPYC), summing to 23 min.", "r²SCAN single point, 21 runs (83 atoms, spin-polarised): from 29 s (6 k-points) to 3.1 min (3×3×3 k-mesh) on 16 vCPUs (AMD EPYC), summing to 21 min.", "r²SCAN single point, 2 runs (14 atoms): 4 s (36 k-points) and 8 s (162 k-points) on 4 vCPUs (AMD EPYC 9R45).", "r²SCAN single point, 4 runs (83 atoms, 6 k-points, spin-polarised): 2.9 to 3.3 min each on 16 vCPUs (AMD EPYC), summing to 12 min.", "Together these used 15 vCPU-hours.", "Its runs, timed or not, include those on the perfect crystal, but not any shared ones behind its element's energy."]}}